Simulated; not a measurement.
{"formula": "Tl4US4", "space_group": "C2/m", "property": "magnetic ground state among collinear orders", "method": {"name": "r²SCAN+rVV10", "program": "dft", "known_error": "On compounds of Ce, Yb and the actinides in our tests, it told rightly whether a magnet has a net moment or is an antiferromagnet in 29 of 41, and gave moments to 30 of 43 that have no magnetic order. Its competing phases and elements may have used any of our builds. Put on one zero, their energies agreed within 0.13 meV per atom in nine of ten, but about one magnetic run in fifty ended in another state."}, "notes": ["The moments are spins alone, and a site's is that within a sphere whose radius is about 0.4 of its atom's shortest bond.", "A label such as S1 counts that element's sites, in the structure's order.", "A partly filled 5f shell has several states in r²SCAN, and a calculation can end in one that is up to 0.1 eV per atom above the lowest, with another gap and another ranking of the magnetic orders.", "The moments on uranium are the spins alone, without the orbital moment, which opposes the spin and is usually as large or larger. The real moments on uranium, and their order, may be quite different, or they may vanish.", "r²SCAN puts the filled 5f levels of uranium too high and the empty ones too low, so the real gap may be much wider than r²SCAN's. The ground state leaves out spin–orbit coupling, which may narrow or close its gap."], "caution": "Some of these results are doubtful; see the notes after them.", "values": {"magnetic_order": "ferromagnetic", "kind_of_order_is_decided_in_this_method": false, "net_moment_μB_per_formula_unit": 2.0, "magnetisation_T": 0.093, "site_moments_μB": {"U": 1.9, "S1": -0.04, "S2": -0.04}, "list_of_orders": [{"order": "spins opposed in all of the U–U pairs at 4.11 Å, half at 7.19 Å and half at 9.18 Å", "energy_meV_per_magnetic_atom": -34}, {"order": "parallel spins", "energy_meV_per_magnetic_atom": 0}, {"order": "spins opposed in none of the U–U pairs at 4.11 Å, all at 7.19 Å and none at 9.18 Å", "energy_meV_per_magnetic_atom": 0.6}, {"order": "spins opposed in none of the U–U pairs at 4.11 Å, all at 7.19 Å and all at 9.18 Å", "energy_meV_per_magnetic_atom": 0.6}]}, "structure": {"cell": {"a": 13.779, "b": 4.112, "c": 10.352, "beta": 121.51}, "sites": [["Tl", "4i", 0.1893, 0, 0.7644], ["Tl", "4i", 0.418, 0, 0.6008], ["U", "2a", 0, 0, 0], ["S", "4i", 0.1698, 0, 0.2898], ["S", "4i", 0.3958, 0, 0.0577]], "relaxed_in": "r²SCAN+rVV10", "starting_structure": "a calculated one from the Alexandria database"}, "ground_state": {"method": "r²SCAN+rVV10", "program": "dft", "energy_above_hull_meV_per_atom": 0}, "notes_on_the_results": {"notes": ["By their coarse meshes of k-points, the list's energies can be several meV off.", "The magnetic order is undecided, since the states that were compared may fill their orbitals differently. The values are for the one that ends lowest.", "This is the lowest state found from six collinear starts. The list's distances and energies, per U, are from rougher runs with fewer k-points, on the structure relaxed from parallel spins. With the two compared states relaxed and with the full k-points, the best other state lies 5.1 meV per U higher. The list leaves out further states, from +0.8 up. In the list, the state at +0.6 is a metal.", "The rougher runs and the final ones disagree by far more than their k-points explain, so they probably reached different fillings of the orbitals. So the differences from parallel spins in the list aren't couplings of the spins, and the order is in doubt.", "Its bands and formation energy have no values with spin–orbit coupling, since the further runs for that didn't find the crystal's gap again, even without the coupling.", "The sizes of their spin moments in μB with the coupling, and in brackets without it, are: U 1.78 (1.90), net 1.89 (2.00) per formula unit."]}}